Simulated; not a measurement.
{"formula": "Ag2BeGeS4", "space_group": "I-4", "property": "electric field gradients and quadrupole couplings", "method": {"name": "r²SCAN", "program": "dft", "known_error": "In our tests on 74 crystals, 83 quadrupole couplings of various elements lay typically 10% from the measured ones, and within 25% four times in five, though small ones can be far off."}, "notes": ["The gradients are for atoms at rest. Vzz is the tensor's principal value of largest size. A coupling is the size of eQVzz/h, for the isotope's tabulated quadrupole moment Q (Stone, IAEA, INDC(NDS)-0833, 2021). A site's number counts its element's sites in the structure's order.", "The remaining notes are on the crystal's structure and ground state.", "r²SCAN puts Cu's and Ag's filled d levels too high, so such a compound's gap is typically 0.6 to 1.1 eV too narrow, and can close."], "values": {"sites": {"Ag1": {"Vzz_1e21_V_per_m2": 6.43, "asymmetry": 0.0}, "Ag2": {"Vzz_1e21_V_per_m2": 7.4, "asymmetry": 0.0}, "Be": {"Vzz_1e21_V_per_m2": 0.006, "asymmetry": 0.0, "isotope": "9Be", "quadrupole_coupling_size_MHz": 0.008, "highest_NQR_line_MHz": 0.004}, "Ge": {"Vzz_1e21_V_per_m2": -0.3, "asymmetry": 0.0, "isotope": "73Ge", "quadrupole_coupling_size_MHz": 1.4, "highest_NQR_line_MHz": 0.233}, "S": {"Vzz_1e21_V_per_m2": 13.1, "asymmetry": 0.31, "Vzz_axis": "towards a neighbouring Ge", "isotope": "33S", "quadrupole_coupling_size_MHz": 22.0, "highest_NQR_line_MHz": 11.2}}}, "structure": {"cell": {"a": 5.668, "c": 9.839}, "sites": [["Ag", "2a", 0, 0, 0], ["Ag", "2c", 0, 0.5, 0.25], ["Be", "2b", 0, 0, 0.5], ["Ge", "2d", 0, 0.5, 0.75], ["S", "8g", 0.1941, 0.2425, 0.6193]], "relaxed_in": "r²SCAN", "starting_structure": "a calculated one, made by putting other elements into a structure from the Materials Project or the Crystallography Open Database and relaxing it with the learned potential PET-OMat"}, "ground_state": {"method": "r²SCAN", "program": "dft", "energy_above_hull_meV_per_atom": 0, "magnetic_order": "none"}, "notes_on_the_results": {"notes": ["By Löwdin's projections, S's p orbital along the axis of Vzz holds 1.30 electrons, and the two across it 1.69 each on average. These counts move charge from anions to cations, so they compare only between sites with like neighbours, and to about 0.03 electron. They can explain a change of tens of percent in a gradient, but no smaller one."]}, "run_times": {"this_property": ["r²SCAN single point with electric field gradients (8 atoms, 245 k-points): 13 s on 4 vCPUs (Intel Xeon).", "r²SCAN single point (8 atoms, 245 k-points): 13 s on 4 vCPUs (AMD EPYC).", "Together these used 1.7 vCPU-minutes."]}}